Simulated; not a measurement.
{"formula": "FeNi6Ag", "space_group": "P4/mmm", "property": "plasma frequency and Fermi velocity", "method": {"name": "r²SCAN", "program": "The DFT code and BoltzTraP2 26.3.1", "known_error": "In our tests on 28 metals, its plasma frequencies missed the measured ones by 13% in the median and were mostly too high, most of all in the magnets Fe and FeSn, at 1.7 and 2.6 times the measured."}, "notes": ["BoltzTraP2 interpolated the bands from 500 irreducible k-points. The sums over the Fermi surface are at 300 K, without spin–orbit coupling. The plasma frequency is Drude's, unscreened. All electrons are taken to have one mean free path λ, which isn't calculated. Correlations that make electrons heavier are left out.", "These are the figures of the magnetic order that is given, and can change much with that order.", "The remaining notes are on the crystal's structure and ground state.", "r²SCAN puts the magnetic metals Cr, Fe and Co too low in energy beside many of their compounds, so one that has been made can seem unstable, most of all where that element is among its competing phases.", "r²SCAN can give a metal moments that are too large, or that the real one lacks, and can choose the wrong order."], "structure": {"cell": {"a": 3.584, "c": 7.149}, "sites": [["Fe", "1a", 0, 0, 0], ["Ni", "1c", 0.5, 0.5, 0], ["Ni", "1d", 0.5, 0.5, 0.5], ["Ni", "4i", 0, 0.5, 0.2354], ["Ag", "1b", 0, 0, 0.5]], "relaxed_in": "r²SCAN", "starting_structure": "a guess, made by putting other elements into a known structure and scaling its cell"}, "values": {"plasma_frequency_eV": 6.14, "rms_fermi_velocity_1e5_m_per_s": 4.67, "resistivity_times_mean_free_path_1e-16_ohm_m2": 8.21, "lowest_plasma_frequency_eV": 5.96, "highest_plasma_frequency_eV": 6.23, "resistivity_times_mean_free_path_along_best_axis_1e-16_ohm_m2": 7.7, "resistivity_times_mean_free_path_along_worst_axis_1e-16_ohm_m2": 9.49, "spin_polarisation_of_current_percent": 61}, "ground_state": {"method": "r²SCAN", "program": "dft", "energy_above_hull_meV_per_atom": 134, "magnetic_order": "ferromagnetic"}, "notes_on_the_results": {"notes": ["The plasma frequency is 6.23 eV in the ab plane and 5.96 along c, with a root mean square of 6.14.", "The resistivity times λ is 7.70 × 10⁻¹⁶ Ω m² in the ab plane and 9.49 along c, with a harmonic mean of 8.21.", "The mean plasma frequency is 5.50 eV for the majority spin and 2.73 eV for the minority spin, which add in squares. In these sums the two spins have 0.14 and 0.62 states per eV and atom, with root-mean-square velocities of 9.68 and 2.30 × 10⁵ m/s. With one relaxation time, the current's spin polarisation is 61%, in favour of the majority spin."]}, "run_times": {"this_property": ["r²SCAN single point with band energies, 6 runs (8 atoms, 968 k-points, spin-polarised): from 13 s (bands at 90 k-points) to 25 s (bands at 250 k-points) on 16 vCPUs (AMD EPYC), summing to 1.9 min.", "BoltzTraP2, band interpolation and Boltzmann transport, 3 runs (8 atoms): from 41 s (17 bands, 500 irreducible k-points) to 45 s (18 bands, 216 irreducible k-points) on 4 vCPUs (Intel Xeon), summing to 2.2 min.", "Together these used 40 vCPU-minutes."]}}